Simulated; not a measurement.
{"formula": "Y2PdAu", "space_group": "P4/mmm", "property": "Mössbauer parameters", "of": {"nucleus": "197Au"}, "method": {"name": "r²SCAN", "program": "dft", "known_error": "In our tests on ten salts, and no alloy, its splittings missed the measured ones by 0.4 mm/s on average, and by as much where they were small."}, "notes": ["The parameters are for atoms at rest. They are calculated with harder PAW data than usual. Velocities are for the γ ray of 77.3 keV. The splitting has the sign of eQVzz, for the ground level's tabulated quadrupole moment Q of +547 mb (Stone, IAEA, INDC(NDS)-0833, 2021).", "Spin–orbit coupling is left out, which can move the gradients at and beside Au. In our tests it moved some heavy elements' by next to nothing, and Bi's in Bi₂Se₃ by over half.", "The line was fitted to shifts from −1.47 to +2.45 mm/s, so one outside that range may be further off."], "caution": "The crystal's structure or ground state is in some doubt; see the notes after the results.", "values": {"sites": {"Au": {"isomer_shift_mm_per_s": null}}}, "structure": {"cell": {"a": 5.003, "c": 3.556}, "sites": [["Y", "2e", 0, 0.5, 0.5], ["Pd", "1a", 0, 0, 0], ["Au", "1c", 0.5, 0.5, 0]], "relaxed_in": "r²SCAN", "starting_structure": "a calculated one from the Alexandria database"}, "ground_state": {"method": "r²SCAN", "program": "dft", "energy_above_hull_meV_per_atom": 48, "magnetic_order": "none"}, "notes_on_the_results": {"notes": ["At Au the isomer shift comes out as +6.47 mm/s.", "At Au the calculation gives a quadrupole splitting of −0.01 mm/s, from Vzz = −0.102 along c and η = 0 (a coarser mesh of k-points changes it by 0.05 mm/s), with Vzz in 10²¹ V/m². The mesh changes the quadrupole splitting by more than its size, so it isn't given as a value.", "By Löwdin's projections, Au's d orbitals hold 9.58 electrons, and dxy + dx²−y² − (dxz + dyz)/2 − dz² is −0.01, with z along the axis of Vzz. These counts move charge from anions to cations, so they compare only between sites with like neighbours, and to about 0.03 electron. A positive imbalance makes Vzz more positive, but uneven p orbitals, which aren't counted, often outweigh it.", "The isomer shift is against a source in Pt, from the density at the nucleus by a straight line that is fitted to the measured shifts of 12 sites. It misses those by nearly a fifth of their range, so the shift isn't given as a value.", "The remaining notes are on the crystal's structure and ground state.", "The crystal lies 48 meV per atom above another structure of this formula, one from Alexandria in space group P2_1/m."]}, "run_times": {"this_property": ["r²SCAN single point with electric field gradients (4 atoms, 10,648 k-points, 800 eV cutoff): 66 s on 16 vCPUs (Intel Xeon).", "r²SCAN single point with electric field gradients (4 atoms, 4,096 k-points, 800 eV cutoff): 82 s on 4 vCPUs (Intel Xeon).", "r²SCAN single point (4 atoms, 2,420 k-points): 30 s on 4 vCPUs (Intel Xeon).", "Together these used 25 vCPU-minutes."]}}